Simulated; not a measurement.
{"formula": "RbOH·H2O", "space_group": "Cmc2_1", "property": "point defect", "of": {"defect": "C on O's site", "site": ["O", "4a", 0, 0.4666, 0.1015]}, "method": {"name": "r²SCAN supercell at one k-point, searched from several starting structures in PBEsol, corrected for its size, and set against HSE06's band edges", "program": "VASP 6.6.1, with our DFT code for the band edges and the permittivity, and pydefect 0.10.1 for the correction", "known_error": "Twenty-four acceptors' levels were 0.26 eV from measured ones on average, and mostly too deep; formation energies were 0.5 eV off for Schottky and Frenkel pairs, nearly all in halides, and a like calculation of neutral oxygen vacancies was 0.8 eV off."}, "notes": ["Only the nearest neighbours are listed, so longer bonds may be left out.", "The remaining notes are on the crystal's structure and ground state.", "The gap in r²SCAN is typically 20 to 30% too narrow, by our tests."], "caution": "Some of these results are doubtful; see the notes after them.", "values": {"stable_charges": null, "transition_levels": null, "formation_energy_with_fermi_level_at_valence_band_top_eV": null, "formation_energy_with_fermi_level_in_mid_gap_eV": null}, "structure": {"cell": {"a": 4.225, "b": 10.909, "c": 5.973}, "sites": [["Rb", "4a", 0, 0.1526, 0], ["O", "4a", 0, 0.1592, 0.4905], ["O", "4a", 0, 0.4666, 0.1015], ["H", "4a", 0, 0.4892, 0.2582], ["H", "8b", 0.1914, 0.1088, 0.5355]], "relaxed_in": "r²SCAN", "starting_structure": "a calculated one from the Materials Project"}, "ground_state": {"method": "r²SCAN", "program": "our DFT code", "energy_above_hull_meV_per_atom": 0, "magnetic_order": "none"}, "notes_on_the_results": {"notes": ["Charges from +4 to −2 were calculated, in a supercell of 72 atoms whose images lie 10.3 Å apart. There, at one mean-value k-point, away from Γ, VASP relaxed 28 defect structures with PBEsol, and then, with r²SCAN, the best at each charge that the defect held. A relaxation stops, often at its first step in the second functional, once it is predicted to gain under 4 meV more in the first or 8 meV in the second, and that gain is counted. One that runs out of steps may have up to 50 meV left. The size correction (after Kumagai and Oba) uses a static permittivity of 5.1 to 8.0 by axis. Of two sites it is on the one that is lowest at a charge of −2, by 3.45 eV in PBEsol. Its other charges were started only there, and on another site its levels may differ.", "The band edges are HSE06's, by our DFT code, 6.1 eV apart. Aligned by the mean electrostatic potential, HSE06's valence-band top lies 0.79 eV below r²SCAN's, and its conduction-band bottom 0.28 eV above r²SCAN's, whose gap is 5.07 eV with the supercell's settings. Unless it is said below, a deep level stays put while those edges move, so its depth changes by that edge's shift.", "The defect's levels aren't settled, since at a charge of +4 the whole cell rearranged. Started from the same rearrangement, the perfect supercell gains nothing that matters in PBEsol, so the rearrangement is the defect's own, and reaches too far for this cell.", "The study goes on without counting those runs of the defect, so none of the numbers below is settled. That leaves no calculated state at a charge of +4, though one there may be stable. It may lie far lower, so any formation energy below may be far too high, and any charge beyond those that were calculated is a guess. As the Fermi level rises through the gap, the defect's charge goes from +3 to +2, then 0, then −2. (+3/+2) lies 1.11 eV above the valence-band top and 5.03 eV below the conduction-band bottom. (+2/0) lies 3.05 eV above the valence-band top and 3.09 eV below the conduction-band bottom. It takes more than one electron at once (negative U), and there the charge +1 lies 0.39 eV higher. (0/−2) lies 4.24 eV above the valence-band top and 1.90 eV below the conduction-band bottom. It takes more than one electron at once (negative U), and there the charge −1 lies 0.69 eV higher with its hole self-trapped (and its self-interaction taken out).", "At a charge of −2, it has 4 H at 1.09 Å, where O had 1 H at 0.97 Å, and lies 0.5 Å off the site, and one O atom has moved 0.9 Å away from the defect's site. At a charge of 0, it has 3 H at 1.11 Å, where O had 1 H at 0.97 Å, and lies 1.2 Å off the site, and 3 H atoms have moved 1.2 to 1.4 Å off their sites. At a charge of +2, it has 2 H at 1.11 Å, where O had 1 H at 0.97 Å, and lies 0.5 Å off the site, and one H atom has moved 2.0 Å off its site. At a charge of +3, with one unpaired electron and 84% of the atoms' spin on one C and two O, it has 1 H at 1.10 Å, where O had 1 H at 0.97 Å, and lies 0.9 Å off the site, and one H atom has moved 3.1 Å off its site.", "Formation energy, not settled: 4.69 eV with the Fermi level in mid-gap (−2.52 eV at the valence-band top and 0.89 eV at the conduction-band bottom), under the conditions of growth that favour the defect most, with chemical potentials, counted from the elements at 0 K, of −2.17 eV for C and −2.11 eV for O, in equilibrium with H₂ gas at 1000 K and 1 bar and solid Rb₂CO₃ from the Materials Project. Where the energy is below zero, the defect would form until it had moved the Fermi level.", "At a charge of +1 the defect can capture a hole from the valence-band top, which frees 3.44 eV. Its luminescence isn't settled, since its levels aren't, so these numbers are only for information. The atoms then move, by 9.3 amu^½ Å in mass-weighted distance, and give 3.03 eV to phonons, so the emission peaks at 0.41 eV. Of that relaxation, 0.90 eV is the correction for the cell's size, mostly for the ions' polarisation beyond it. The motion and its forces are only those within the cell. By the forces that set off that motion, the phonons' mean energy is 91 meV, and so the Huang–Rhys factor is 33. That makes the band 1.24 eV wide at half its height in the cold, and 1.28 eV at 300 K. The two states' parabolas cross 0.01 eV up, which is the classical barrier to capture without light. Any error in HSE06's gap passes into these energies. This capture is at the level (+2/+1), 3.44 eV above the valence-band top and 2.70 eV below the conduction-band bottom. That isn't among the levels above, since the state at a charge of +1 misses being stable by 0.39 eV where it comes nearest. In that state, with one unpaired electron and 87% of the atoms' spin on one C and one O, it has 2 H at 1.10 Å and 1 O at 1.33 Å, where O had 1 H at 0.97 Å, and lies 0.7 Å off the site, and one H atom has moved 1.7 Å off its site.", "At a charge of +4 and 0 at least one starting structure didn't settle, or rearranged the whole cell, and is left out.", "These further numbers aren't settled. A state at a charge of +4 isn't counted, since the whole cell rearranged. If it is counted, then by r²SCAN's own states, at +4, +3, +2, +1, 0, −1 and −2, without the trapped one, (+4/+2) lies 2.44 eV above the valence-band top.", "Another form of this crystal is 1 meV per atom lower, so this one may be unstable to a distortion that this supercell can't hold."]}, "run_times": {"this_property": ["Our DFT code, r²SCAN single point (12 atoms, 80 k-points): 7 s on 4 vCPUs (Intel Xeon).", "Our DFT code, HSE06 single point with band energies (12 atoms, 48 k-points, bands at 1 k-point): 20 s on 16 vCPUs (Intel Xeon).", "Our DFT code, r²SCAN single point with band energies (12 atoms, 144 k-points, bands at 4 k-points): 13 s on 4 vCPUs (Intel Xeon).", "Our DFT code, r²SCAN DFPT Γ-point phonons, permittivity and Born charges with their ground state (12 atoms, 80 k-points, further k-points of its own for the field's response): 17 s on 16 vCPUs (AMD EPYC).", "pydefect, finite-size charge corrections, 44 runs: 2 to 5 s each on 4 vCPUs, summing to 2.1 min.", "Its runs, timed or not, include those on the perfect crystal, and any on an element, but not those behind its hull of competing phases."]}}